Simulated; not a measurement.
{"formula": "Sc2ZnS", "space_group": "Cmcm", "property": "orbital make-up of the electronic states", "method": {"name": "r²SCAN, with Löwdin's projections of the states", "program": "our DFT code", "known_error": "In our tests on 61 crystals, our DFT code and VASP agreed within 0.05 eV on a centre and 1 point on a share nine times in ten, but another choice of orbitals often changes a share by 10 to 60% of itself, and typically moves a centre by 0.1 eV, or by 0.3 for an early metal's d and 0.7 for a metal's p."}, "notes": ["Our DFT code projects the states on free atoms' orbitals, made orthogonal by Löwdin's method, and our own script averages over energy, so counts and shares are approximate.", "A shell's centre is the mean energy of the middle 80% of its filled states, over all its element's atoms, and its marks are the means around their 10% and 90% points. Its count includes its share of the bonds, so a formally empty shell has one too.", "In our tests against measurement (in arXiv:1505.05245 and arXiv:2007.11150), r²SCAN put the d states of Zn and Cd 1.6 to 3.2 eV too high.", "Energies are from the Fermi level, and states are counted down to −17 eV. A shell may have gaps between its marks, so its centre is a mean and needn't be a level. Weight in a distant band can pull a mark far out, and the centre too.", "Densities of states are of both spins, and are converged to about 5%, except beside narrow peaks and in dips. Those at the Fermi level are averaged over about 0.1 eV, so beside a steep edge they take in its tail.", "The rest of the states lies in shells that aren't named, such as most elements' outer s, or in no orbital, as between the atoms. Most metals' empty p shells aren't projected on, so their neighbours' counts and shares take in part of that weight.", "The d shell of Sc is wide enough to take in part of the neighbours' states, so its weight in the filled states and at the Fermi level can be too high."], "structure": {"cell": {"a": 3.701, "b": 20.879, "c": 3.826}, "sites": [["Sc", "4c", 0, 0.072, 0.25], ["Sc", "4c", 0, 0.3164, 0.25], ["Zn", "4c", 0, 0.4596, 0.25], ["S", "4c", 0, 0.1929, 0.25]], "relaxed_in": "r²SCAN", "starting_structure": "a calculated one from the Alexandria database"}, "values": {"filled_shells": {"Sc 3d": {"electrons_per_atom": 2.0, "centre_eV": -2.22, "lower_mark_eV": -6.9, "upper_mark_eV": -0.2}, "Zn 3d": {"electrons_per_atom": 9.9, "centre_eV": -7.34, "lower_mark_eV": -7.7, "upper_mark_eV": -7.0}, "S 3p": {"electrons_per_atom": 4.8, "centre_eV": -5.32, "lower_mark_eV": -6.6, "upper_mark_eV": -4.2}}, "states_at_the_fermi_level_per_eV_per_atom": 0.58, "mean_states_per_eV_per_atom_in_ranges_from_the_fermi_level": {"−1.5 to 0 eV": 0.56, "−0.3 to 0 eV": 0.57, "0 to 0.3 eV": 0.51, "0 to 1.5 eV": 0.78}, "shares_at_the_fermi_level_percent": {"Sc 3d": 79, "S 3p": 2, "Zn 3d": 1, "the rest": 18}, "states_at_the_fermi_level_per_eV_per_atom_of_its_element": {"Sc 3d": 0.92, "Zn 3d": 0.023, "S 3p": 0.041}}, "ground_state": {"method": "r²SCAN", "program": "our DFT code", "energy_above_hull_meV_per_atom": 21, "magnetic_order": "none"}, "notes_on_the_results": {"notes": ["Within 1.5 eV of the Fermi level the density of states, per eV and atom and averaged over about 0.1 eV, is highest (0.96) at +0.75 eV. Within 1.5 eV of the Fermi level it is lowest (0.26) at the lower end of that range."]}, "run_times": {"this_property": ["Our DFT code, r²SCAN single point with density of states (8 atoms, 900 k-points, 5,508-point k-mesh for the density of states): 31 s on 16 vCPUs (AMD EPYC)."]}}